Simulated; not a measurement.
{"formula": "C12H14N6Ni", "space_group": "P-1", "property": "Bader charges", "method": {"name": "r²SCAN+rVV10, with Bader's analysis of the density", "program": "our DFT code", "known_error": "In our tests on over 100 crystals, our DFT code's and VASP's mean charges of an element differed by 0.01 e in the median, and by about 0.3 e at most, in perchlorates, where our DFT code's match a calculation with all the electrons."}, "notes": ["Sites are numbered by element in the order of the structure's list, and are given only where an element's atoms differ by 0.05 e or more.", "A Bader charge is not an oxidation state: in a salt it's usually smaller, and in an alloy it also counts how the atoms share the space.", "Our own script averages the atoms' charges, and gives any maximum of the density on a bond between two like atoms of a non-metal or metalloid to those atoms.", "The remaining notes are on the crystal's structure and ground state.", "In a crystal of molecules, the gap in r²SCAN+rVV10 was typically 35 to 45% narrower than by G₀W₀ in our tests."], "values": {"mean_charges_e": {"Ni": 0.79, "C": 0.32, "N": -1.37, "H": 0.25}, "charges_of_unlike_sites_e": {"C1": -0.01, "C2": -0.02, "C3": 0.29, "C4": 0.86, "C5": -0.05, "C6": 0.86, "N1": -1.47, "N2": -1.48, "N3": -1.15, "H1": 0.07, "H2": 0.08, "H3": 0.04, "H4": 0.09, "H5": 0.5, "H6": 0.49, "H7": 0.51}, "mean_basin_volumes_Å3": {"Ni": 11.6, "C": 10.3, "N": 18.9, "H": 5.0}}, "structure": {"cell": {"a": 6.146, "b": 7.123, "c": 7.822, "alpha": 72.66, "beta": 89.58, "gamma": 79.39}, "sites": [["Ni", "1a", 0, 0, 0], ["C", "2i", 0.0644, 0.3805, 0.1758], ["C", "2i", 0.1366, 0.4848, 0.8612], ["C", "2i", 0.1328, 0.2539, 0.3646], ["C", "2i", 0.1919, 0.83, 0.1841], ["C", "2i", 0.201, 0.3654, 0.0352], ["C", "2i", 0.2067, 0.9673, 0.8372], ["N", "2i", 0.308, 0.72, 0.3031], ["N", "2i", 0.3351, 0.9446, 0.7316], ["N", "2i", 0.3493, 0.2893, 0.4216], ["H", "2i", 0.01, 0.2867, 0.4581], ["H", "2i", 0.1555, 0.0943, 0.3785], ["H", "2i", 0.2445, 0.4713, 0.7532], ["H", "2i", 0.3581, 0.2607, 0.0608], ["H", "2i", 0.3493, 0.4411, 0.3916], ["H", "2i", 0.3835, 0.2197, 0.5562], ["H", "2i", 0.4769, 0.2224, 0.3581]], "relaxed_in": "r²SCAN+rVV10", "starting_structure": "a measured one from the Crystallography Open Database"}, "ground_state": {"method": "r²SCAN+rVV10", "program": "our DFT code", "energy_above_hull_meV_per_atom": 193, "magnetic_order": "none"}, "notes_on_the_results": {"notes": ["The remaining notes are on the crystal's structure and ground state.", "Its volume ends 5% smaller than in the measured structure from which it began. The calculation leaves out thermal and zero-point expansion."]}, "run_times": {"this_property": ["Our DFT code, r²SCAN+rVV10 single point with Bader charges (33 atoms, 120 k-points): 16 s on 16 vCPUs (AMD EPYC)."]}}